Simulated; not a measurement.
{"formula": "K2Mg2InCl7", "space_group": "I4/mmm", "property": "spin–orbit splittings at the band edges", "method": {"name": "r²SCAN with spin–orbit coupling", "program": "dft", "known_error": "In our tests on 11 semiconductors with no atom heavier than tellurium, r²SCAN's split-off energies were typically 5% under the measured ones (in Carrier and Wei, arXiv:cond-mat/0403409), while its gaps are usually too narrow, and its spin splittings have had only one test against measurement (Sakano et al., arXiv:1205.3005)."}, "notes": ["The bands, and so the gap, were made self-consistent with spin–orbit coupling, with no atom moved.", "The crystal has an inversion, which with time reversal keeps every level twofold, so no band's spins are split.", "Coordinates of k are in the reciprocal axes of the conventional cell.", "The remaining notes are on the crystal's structure and ground state.", "The gap of a halide in r²SCAN+rVV10 is typically 25 to 35% too narrow, by our tests."], "values": {"r²SCAN_gap_without_the_coupling_eV": 4.49, "r²SCAN_gap_with_the_coupling_eV": 4.46, "valence_top_at": "near k = (0.5, 0, 0.33)", "conduction_bottom_at": "zone-boundary point k = (0, 0, 1)", "valence_spin_splitting_meV": 0, "valence_spin_splitting_coefficient_α_eV_Å": 0, "conduction_spin_splitting_meV": 0, "conduction_spin_splitting_coefficient_α_eV_Å": 0}, "structure": {"cell": {"a": 4.922, "c": 25.278}, "sites": [["K", "4e", 0, 0, 0.182], ["Mg", "4e", 0, 0, 0.4001], ["In", "2a", 0, 0, 0], ["Cl", "2b", 0, 0, 0.5], ["Cl", "4e", 0, 0, 0.3031], ["Cl", "8g", 0, 0.5, 0.0967]], "relaxed_in": "r²SCAN+rVV10", "starting_structure": "a calculated one from the Alexandria database"}, "ground_state": {"method": "r²SCAN+rVV10", "program": "dft", "energy_above_hull_meV_per_atom": 30, "magnetic_order": "none"}, "notes_on_the_results": {"notes": ["Without the coupling, neither edge is a threefold level that lies clear of the other bands, so no split-off energy is given."]}, "run_times": {"this_property": ["r²SCAN single point, 2 runs (12 atoms): 6 s (128 k-points) and 7 s (49 k-points) on 4 vCPUs.", "r²SCAN single point with band energies, 3 runs (12 atoms, 49 k-points): from 7 s (bands at 23 k-points) to 10 s (bands at 50 k-points) on 4 vCPUs (AMD EPYC), summing to 25 s.", "r²SCAN+SOC single point with band energies (12 atoms, 49 k-points, with a search for the band edges over many further k-points): 16 s on 16 vCPUs (Intel Xeon).", "Together these used 6.8 vCPU-minutes."]}}